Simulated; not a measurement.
{"formula": "FrSmO2", "space_group": "R-3m", "property": "band gap", "method": {"name": "HSE06, without phonons or spin–orbit coupling, but for the values that name the coupling", "program": "our DFT code", "known_error": "In our tests on six semiconductors with 4f electrons in the core, HSE06's gap was narrower than the measured one, mostly an edge of absorption, by 0.35 eV on average and by up to 0.6."}, "notes": ["Real 4f levels can lie within the gap, and absorb light below it.", "Coordinates of k are in the reciprocal axes of the conventional cell.", "The remaining notes are on the crystal's structure and ground state.", "Nearly all the compounds of Fr from which the hull is built are copies of like elements' compounds, so a missing competing phase is likelier than usual.", "Sm is calculated as trivalent, with its 4f electrons held in the core, so their moment and levels are left out. Its PAW file is pslibrary's, regenerated with an added f projector that was set by agreement with VASP.", "Sm's empty 4f level may really lie below the conduction band, and narrow the gap.", "The ground state's values with spin–orbit coupling are our DFT code's without it, plus the changes that VASP finds in r²SCAN, since our DFT code can't add it with our PAW files that hold 4f electrons in the core."], "values": {"band_gap_eV": 3.75, "gap_type": "indirect", "valence_top_at": "Γ", "conduction_bottom_at": "zone-boundary point k = (0, 0.5, 1)", "least_direct_gap_eV": 3.87, "least_direct_gap_at": "zone-boundary point k = (0, 0.5, 1)", "band_gap_with_spin_orbit_eV": 3.67, "least_direct_gap_with_spin_orbit_eV": 3.78}, "structure": {"cell": {"a": 3.659, "c": 21.028}, "sites": [["Fr", "3a", 0, 0, 0], ["Sm", "3b", 0, 0, 0.5], ["O", "6c", 0, 0, 0.2211]], "relaxed_in": "r²SCAN", "starting_structure": "a guess, made by putting other elements into another crystal's structure, with its cell estimated from like compounds, by learned potentials and a fit to DFT's volumes"}, "ground_state": {"method": "r²SCAN", "program": "our DFT code", "energy_above_hull_meV_per_atom": 2, "band_gap_eV": 2.93, "band_gap_with_spin_orbit_eV": 2.86, "magnetic_order_without_4f_moments": "none"}, "notes_on_the_results": {"notes": ["The gap with spin–orbit coupling is HSE06's, less the 0.08 eV that the coupling takes from the gap in VASP's r²SCAN on this structure. That is only an estimate. The least direct gap with it is estimated in the same way. The coupling can't be added in our DFT code, since our PAW files with 4f electrons in the core are only scalar-relativistic."]}, "run_times": {"this_property": ["Our DFT code, HSE06 single point with band energies (4 atoms, 196 k-points, bands at 4 k-points): 3.1 min on 16 vCPUs (Intel Xeon)."]}}